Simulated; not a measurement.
{"formula": "KBi(C2O4)2·5H2O", "space_group": "Fdd2", "property": "spin–orbit splittings at the band edges", "method": {"name": "r²SCAN with spin–orbit coupling", "program": "dft", "known_error": "In our tests on 11 semiconductors with no atom heavier than tellurium, r²SCAN's split-off energies were typically 5% under the measured ones (in Carrier and Wei, arXiv:cond-mat/0403409), while its gaps are usually too narrow, and its spin splittings have had only one test against measurement (Sakano et al., arXiv:1205.3005)."}, "notes": ["The bands, and so the gap, were made self-consistent with spin–orbit coupling, with no atom moved.", "Coordinates of k are in the reciprocal axes of the conventional cell.", "The remaining notes are on the crystal's structure and ground state.", "Without spin–orbit coupling, a wide gap in r²SCAN+rVV10 of an oxide of Bi is typically within about 10% of the measured edge of absorption."], "structure": {"cell": {"a": 8.681, "b": 16.97, "c": 16.152}, "sites": [["K", "8a", 0, 0, 0.0026], ["Bi", "8a", 0, 0, 0.4935], ["H", "16b", 0.0686, 0.1156, 0.1438], ["H", "16b", 0.0129, 0.3773, 0.3631], ["H", "16b", 0.0648, 0.2208, 0.0457], ["H", "16b", 0.0888, 0.2264, 0.9523], ["H", "16b", 0.091, 0.4964, 0.711], ["C", "16b", 0.0399, 0.1294, 0.641], ["C", "16b", 0.0454, 0.3688, 0.8547], ["O", "8a", 0, 0, 0.1753], ["O", "16b", 0.0203, 0.1807, 0.6954], ["O", "16b", 0.0266, 0.3169, 0.8004], ["O", "16b", 0.0385, 0.2538, 0.9976], ["O", "16b", 0.0593, 0.0877, 0.3822], ["O", "16b", 0.0646, 0.4153, 0.1136], ["O", "16b", 0.1097, 0.4047, 0.3727]], "relaxed_in": "r²SCAN+rVV10", "starting_structure": "a calculated one from the Materials Project"}, "values": {"r²SCAN_gap_without_the_coupling_eV": 3.18, "r²SCAN_gap_with_the_coupling_eV": 3.1, "valence_top_at": "Γ", "conduction_bottom_at": "near k = (0.33, 0, 0)", "valence_spin_splitting_meV": 0, "valence_spin_splitting_coefficient_α_eV_Å": "under 0.05", "conduction_spin_splitting_meV": 1}, "ground_state": {"method": "r²SCAN+rVV10", "program": "dft", "energy_above_hull_meV_per_atom": 33, "magnetic_order": "none"}, "notes_on_the_results": {"notes": ["Without the coupling, neither edge is a threefold level that lies clear of the other bands, so no split-off energy is given.", "Spins at the valence edge: the band's two branches lie within 1 meV of each other. Near Γ they have no splitting that is linear in k, or one with a coefficient under 0.05 eV Å. The fit gives about 0.018, which is too small to be resolved here.", "Spins at the conduction edge: the band's two branches lie within 1 meV of each other. The edge is a valley away from the k-points at which time reversal makes them meet, so it has no linear coefficient."]}, "run_times": {"this_property": ["r²SCAN single point, 2 runs (58 atoms): 11 s (3×3×3 k-mesh) and 28 s (96 k-points) on 16 vCPUs (AMD EPYC).", "r²SCAN single point with band energies, 2 runs (58 atoms, 3×3×3 k-mesh): 14 s (bands at 4 k-points) and 27 s (bands at 32 k-points) on 16 vCPUs (AMD EPYC).", "r²SCAN+SOC single point with band energies (58 atoms, 3×3×3 k-mesh, with a search for the band edges over many further k-points): 3.1 min on 16 vCPUs (AMD EPYC).", "Together these used 71 vCPU-minutes."]}}